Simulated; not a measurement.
{"formula": "ZrMoCr4", "space_group": "F-43m", "property": "electric field gradients and quadrupole couplings", "method": {"name": "r²SCAN", "program": "dft", "known_error": "In our tests on 74 crystals, none a known magnet or with a U, 83 quadrupole couplings lay typically 10% from the measured ones, but small ones can be far off, and in four salts with nearly degenerate d orbitals Fe's Mössbauer splittings were mostly 1.6 to 3 times too large."}, "notes": ["The gradients are for atoms at rest. Vzz is the tensor's principal value of largest size. A coupling is the size of eQVzz/h, for the isotope's tabulated quadrupole moment Q (Stone, IAEA, INDC(NDS)-0833, 2021).", "The gradients are those of the magnetic state, whose order, uneven filling of the orbitals or slight distortion can give a site a gradient or an asymmetry that the structure's symmetry forbids. Where it makes a site's atoms differ, the largest is given. An NQR line leaves out the hyperfine field of that order, which would split it.", "The remaining notes are on the crystal's structure and ground state.", "r²SCAN puts the magnetic metals Cr, Fe and Co too low in energy beside many of their compounds, so one that has been made can seem unstable, most of all where that element is among its competing phases.", "r²SCAN can give a metal moments that are too large, or that the real one lacks, and can choose the wrong order."], "caution": "Some of these results are doubtful; see the notes after them.", "structure": {"cell": {"a": 6.97}, "sites": [["Zr", "4a", 0, 0, 0], ["Mo", "4c", 0.25, 0.25, 0.25], ["Cr", "16e", 0.6246, 0.6246, 0.6246]], "relaxed_in": "r²SCAN", "starting_structure": "a calculated one from the Alexandria database"}, "values": {"sites": {"Zr": {"Vzz_1e21_V_per_m2": 0.83, "asymmetry": 0.57, "isotope": "91Zr", "quadrupole_coupling_size_MHz": 3.51, "highest_NQR_line_MHz": 0.997}, "Mo": {"Vzz_1e21_V_per_m2": -1.09, "asymmetry": 0.01, "isotope": "95Mo", "quadrupole_coupling_size_MHz": 0.582, "highest_NQR_line_MHz": 0.175}, "Cr": {"Vzz_1e21_V_per_m2": -1.96, "asymmetry": 0.38, "Vzz_axis": "at 39° to its shortest bond (to Cr)", "isotope": "53Cr", "quadrupole_coupling_size_MHz": 7.12, "highest_NQR_line_MHz": 3.64}}}, "ground_state": {"method": "r²SCAN", "program": "dft", "energy_above_hull_meV_per_atom": 277, "magnetic_order": "antiferromagnetic", "kind_of_order_is_decided_in_this_method": false}, "notes_on_the_results": {"notes": ["By Löwdin's projections, Cr's d orbitals hold 5.20 electrons, and dxy + dx²−y² − (dxz + dyz)/2 − dz² is −0.06, with z along the axis of Vzz. These counts move charge from anions to cations, so they compare only between sites with like neighbours, and to about 0.03 electron. A positive imbalance makes Vzz more positive, but uneven p orbitals, which aren't counted, often outweigh it.", "At Zr and Mo, a coarser mesh of k-points may change the gradient by up to a quarter, or by 0.04 × 10²¹ V/m² where it is small.", "The remaining notes are on the crystal's structure and ground state.", "The magnetic order is undecided, since the lowest states are too close to rank with confidence.", "In its magnetic order, a distortion strains the crystal by up to 1.1%, which is averaged out in the structure that is given."]}, "run_times": {"this_property": ["r²SCAN single point with electric field gradients, 2 runs (12 atoms, spin-polarised): 58 s (500 k-points) and 91 s (1,134 k-points) on 16 vCPUs (AMD EPYC).", "r²SCAN single point (12 atoms, 500 k-points, spin-polarised): 68 s on 16 vCPUs (AMD EPYC).", "Together these used 58 vCPU-minutes."]}}